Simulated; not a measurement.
{"material": "amorphous Ge₂₅Sb₂₀Te₅₅", "nominal_atomic_percent": {"Ge": 25.0, "Sb": 20.0, "Te": 55.0}, "how_its_cells_were_made": "A learned potential (a NEP) cooled 6 melts of about 100 atoms (starting temperature 1200 K) at 0.7 to 6.3 K/ps, under 0.3 GPa, and another, PET-MAD, annealed them. VASP, in r²SCAN+rVV10 without spin, then relaxed each glass's atoms and volume at 0 K. The melts were cooled under a load, which was chosen to bring six trial glasses near their measured densities. So fast a quench leaves more disorder than a real glass has, and the composition may really crystallise or unmix.", "cell": "Number 4 of 6. One cell's values scatter about the glass's.", "atoms_in_the_cell": {"Ge": 25, "Sb": 20, "Te": 55}, "structure": {"method": "A learned potential's quench, last relaxed in r²SCAN+rVV10 by our DFT code.", "cubic_cell_side_angstrom": 14.881, "positions_angstrom": {"Ge": [[1.38, 9.74, 11.7], [10.57, 14.43, 10.69], [4.03, 6.51, 11.06], [8.14, 8.13, 13.69], [1.74, 7.36, 14.7], [4.6, 14.29, 7.09], [5.44, 9.46, 7.3], [2.59, 2.24, 14.18], [6.43, 1.16, 6.72], [10.16, 11.32, 14.26], [14.53, 11.43, 4.13], [13.09, 14.63, 11.28], [13.15, 8.73, 9.96], [5.09, 10.64, 3.85], [3.53, 12.29, 10.14], [14.83, 14.38, 14.72], [5.74, 5.18, 14.37], [9.38, 7.35, 7.81], [4.88, 3.94, 8.35], [4.03, 1.02, 10.78], [3.75, 7.13, 4.53], [9.76, 10.17, 10.72], [6.5, 7.48, 3.39], [13.63, 14.24, 6.49], [7.64, 6.98, 9.62]], "Sb": [[10.28, 3.56, 11.05], [12.4, 2.53, 4.87], [6.72, 0.88, 14.84], [11.05, 13.57, 6.01], [11.91, 2.5, 7.87], [10.6, 3.62, 2.0], [11.9, 1.97, 14.31], [10.94, 10.63, 2.13], [5.43, 13.34, 3.37], [12.59, 6.38, 6.87], [11.76, 11.02, 7.29], [1.36, 3.74, 6.73], [14.87, 11.54, 0.42], [13.97, 8.79, 4.11], [2.52, 3.28, 9.4], [1.99, 4.07, 2.5], [5.54, 1.73, 2.52], [9.86, 5.44, 13.26], [8.22, 12.07, 2.59], [7.83, 4.81, 4.95]], "Te": [[3.17, 8.9, 10.03], [7.26, 9.14, 11.14], [0.46, 11.91, 10.55], [11.26, 9.38, 4.91], [1.34, 0.61, 12.6], [3.13, 13.86, 4.99], [1.57, 5.33, 11.04], [9.09, 1.26, 12.08], [8.98, 14.37, 1.23], [9.08, 10.64, 8.13], [14.03, 0.74, 8.62], [3.26, 9.66, 5.59], [10.2, 6.07, 3.55], [4.83, 4.58, 2.08], [12.69, 12.84, 2.89], [1.21, 4.45, 14.67], [14.73, 0.96, 4.74], [6.32, 1.95, 9.39], [9.71, 14.87, 8.17], [4.62, 3.1, 5.86], [1.74, 11.78, 2.6], [4.77, 13.74, 14.38], [7.19, 9.64, 5.14], [14.46, 8.44, 7.73], [12.32, 13.93, 13.86], [4.25, 7.36, 13.68], [0.18, 12.07, 6.62], [7.6, 10.68, 14.72], [13.01, 2.51, 11.74], [13.94, 4.52, 8.48], [2.74, 1.14, 1.69], [12.28, 5.03, 14.87], [7.53, 13.48, 5.2], [8.4, 2.3, 3.83], [11.18, 6.98, 9.86], [9.08, 12.54, 11.9], [5.62, 12.11, 8.33], [12.52, 11.22, 10.65], [4.77, 3.03, 13.01], [9.29, 4.5, 7.34], [13.95, 1.58, 1.29], [5.5, 6.61, 8.08], [5.04, 9.1, 1.78], [10.72, 8.85, 13.37], [8.38, 3.99, 0.35], [7.37, 5.01, 11.32], [8.89, 7.92, 1.92], [13.74, 5.0, 4.51], [2.63, 14.58, 8.81], [1.72, 7.1, 2.6], [5.47, 13.56, 11.69], [2.23, 6.4, 6.69], [2.36, 10.37, 14.05], [13.4, 8.87, 1.37], [14.38, 8.02, 12.2]]}}, "density": {"method": "The volume that VASP's r²SCAN+rVV10 gave after the learned potential's quench.", "known_error": "It was about 4% under the measured density in 32 chalcogenide glasses and films.", "g_per_cm3": 5.68}, "thermal_conductivity": {"method": "Calculated by the harmonic theory of Allen and Feldman, in r²SCAN+rVV10 without spin, by our plane-wave PAW DFT code. That relaxed the cell's atoms again at its volume, to 0.003 eV/Å, and found its force constants by perturbation theory, at 300 eV and Γ. They were interpolated to 4×4×4 wavevectors, with the long-ranged forces of the Born charges. A mode's diffusivity sums its couplings to the others by the heat flux, and we gave that sum's delta function a Gaussian's standard deviation of 0.28 meV, which is four spacings of the lower half of the modes. The modes have Bose–Einstein statistics, and the structure is frozen at every temperature. Anharmonicity, the long free paths of sound waves, any electrons' heat and a film's interfaces are left out.", "known_error": "It usually reads low, and it failed its check on changes. For about 35 chalcogenide glasses and films at room temperature, it gave a median of about 0.75 of the measured value, and 0.6 to 1.15 for eight in ten. Most bulk selenides read about 0.7, as did Ge₂Sb₂Te₅, the best-measured film, while one laboratory's films and two Te-rich glasses mostly read high. It followed the changes among bulk Ge–Ga–Se glasses, but among like tellurides it did worse than assuming none. Other temperatures are unchecked, and many such glasses soften or crystallise below 600 K.", "cautions": ["Some of these results are doubtful; see the notes after them."], "at_300_k_w_per_m_k": 0.16, "along_x_y_and_z_at_300_k_w_per_m_k": [0.144, 0.172, 0.165], "by_temperature_w_per_m_k": {"100 K": 0.151, "150 K": 0.156, "200 K": 0.159, "250 K": 0.16, "300 K": 0.16, "400 K": 0.161, "500 K": 0.161, "600 K": 0.161}, "notes_on_the_results": {"cautions": ["In this cell, some interpolated modes away from Γ are imaginary, and are left out."]}}, "dielectric_response": {"method": "Perturbation theory in r²SCAN+rVV10 by our DFT code, on one shifted k-point, with the ions' part from the harmonic modes at Γ. One soft mode can dominate that part in a cell.", "known_error": "These weren't checked against measurements, and defect levels in a quenched cell's gap can inflate them. In 99 chalcogenide cells the electronic constant was a median 6% above that of a method in VASP, and the static one 9%. In this cell, the program warned that the k-points may be too few for this response.", "electronic_dielectric_constant": 21.6, "static_dielectric_constant": 47.9, "mean_born_charges_e": {"Ge": 2.17, "Sb": 2.5, "Te": -1.89}}, "notes_on_the_results": {"remarks": ["4 of the 6 melts showed Bragg peaks at first, and ended amorphous only when cooled again, faster."]}, "run_times": ["r²SCAN+rVV10 relaxation, perturbation theory with a field and Allen–Feldman sums in our DFT code (100 atoms): 2,884 s on 16 vCPUs (AMD EPYC)."]}